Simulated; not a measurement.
{"formula": "InS", "space_group": "R3m", "property": "point defect", "of": {"defect": "N on S's site", "site": ["S", "3a", 0, 0, 0.2853]}, "method": {"name": "HSE06 supercell at one k-point, with the atoms held where r²SCAN+rVV10 left them after a search in PBEsol, and corrected for its size", "program": "VASP 6.6.1, with our DFT code for the band gap and the permittivities, and pydefect 0.10.1 for the correction"}, "notes": ["Charges from +1 to −1 were calculated, in a supercell of 48 atoms whose images lie 11.4 Å apart. There, at one mean-value k-point, away from Γ, VASP relaxed eleven defect structures with PBEsol, and then, with r²SCAN+rVV10, the best at each charge that the defect held. A relaxation stops, often at its first step in the second functional, once it is predicted to gain under 4 meV more in the first or 8 meV in the second, and that gain is counted. One that runs out of steps may have up to 50 meV left. The size correction (after Kumagai and Oba) uses a static permittivity of 6.7 to 9.8 by axis. Of two sites it is on the one that is lowest at a charge of −1, by 0.00 eV in PBEsol. Its other charges were started only there, and on another site its levels may differ.", "Only the nearest neighbours are listed, so longer bonds may be left out.", "The remaining notes are on the crystal's structure and ground state.", "The gap in r²SCAN+rVV10 is typically 20 to 30% too narrow, by our tests."], "structure": {"cell": {"a": 3.869, "c": 24.354}, "sites": [["In", "3a", 0, 0, 0], ["In", "3a", 0, 0, 0.1146], ["S", "3a", 0, 0, 0.2853], ["S", "3a", 0, 0, 0.4959]], "relaxed_in": "r²SCAN+rVV10", "starting_structure": "a calculated one from the Open Quantum Materials Database"}, "values": {"host_band_gap_eV": 1.66, "stable_charges": [0, -1], "transition_levels": [{"charges": "0/-1", "above_valence_band_eV": 0.71, "below_conduction_band_eV": 0.95}]}, "ground_state": {"method": "r²SCAN+rVV10", "program": "our DFT code", "energy_above_hull_meV_per_atom": 14, "magnetic_order": "none"}, "notes_on_the_results": {"notes": ["VASP then ran HSE06 on three of the defect's structures and on the perfect cell, with the atoms held. Those are the states that were stable in r²SCAN or might become so, and the hybrid hasn't tested any other charge. The valence-band top is the perfect cell's highest level, moved by r²SCAN's step from its k-point to the true top, and the gap of 1.7 eV is HSE06's by our DFT code.", "As the Fermi level rises through the gap, the defect's charge goes from 0 to −1. (0/−1) lies 0.71 eV above the valence-band top and 0.95 eV below the conduction-band bottom. No positive state was found to be stable in the gap (though the crossing (+1/0) lies only 0.24 eV inside the valence band).", "Counting from the valence-band top, the study from r²SCAN+rVV10's energies, in the same gap, has (0/−1) at 0.70 eV.", "At a charge of −1, it has 3 In at 2.13 Å, where S had 3 In at 2.52 Å, and lies 0.3 Å off the site. At a charge of 0, with one unpaired electron and 65% of the atoms' spin on one N, it has 3 In at 2.14 Å, where S had 3 In at 2.52 Å, and lies 0.5 Å off the site.", "The remaining notes are on the crystal's structure and ground state.", "The crystal lies 14 meV per atom above another structure of this formula, a measured one (COD 1540925) in space group Pnnm."], "on_the_method": {"known_error": "Only two deep acceptors' levels were checked, which were 0.06 and 0.13 eV deeper than measured."}}, "run_times": {"this_property": ["Our DFT code, r²SCAN single point, 2 runs (4 atoms): 6 s (100 k-points) and 9 s (432 k-points) on 4 vCPUs (AMD EPYC).", "Our DFT code, r²SCAN single point with band energies, 2 runs (4 atoms, 100 k-points): 6 s (bands at 3 k-points) and 9 s (bands at 82 k-points) on 4 vCPUs (AMD EPYC).", "Our DFT code, HSE06 single point with band energies (4 atoms, 196 k-points, bands at 1 k-point): 36 s on 16 vCPUs (AMD EPYC).", "Our DFT code, r²SCAN single point with band energies (4 atoms, 256 k-points, bands at 4 k-points): 6 s on 4 vCPUs (AMD EPYC).", "Our DFT code, r²SCAN DFPT Γ-point phonons, permittivity and Born charges with their ground state (4 atoms, 256 k-points, 1,372-point k-mesh for the density and further k-points of its own for the field's response): 35 s on 16 vCPUs (AMD EPYC).", "pydefect, finite-size charge corrections, 12 runs: 2 to 3 s each on 4 vCPUs, summing to 26 s.", "Its runs, timed or not, include those on the perfect crystal, and the semilocal search for the defect's structures."]}}